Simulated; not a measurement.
{"formula": "Y3Ga2Ge2", "space_group": "C2/m", "property": "relaxed structure and formation energy", "method": {"name": "r²SCAN", "program": "dft", "known_error": "On alloys and other crystals with few anions or none in our tests, it missed measured formation enthalpies by 0.05 eV per atom and volumes by 1.5% on average. Its competing phases and elements may have used any of our builds. Put on one zero, their energies agreed within 0.13 meV per atom in nine of ten, but about one magnetic run in fifty ended in another state."}, "notes": ["A learned potential took the relaxation's first steps, and DFT finished it. No distortion of lower symmetry was looked for, except any that an order of spins or orbitals brings, so the crystal may be unstable against one.", "The hull is built from a list of measured and predicted phases of these elements, in the same method. Most of those were relaxed by a learned potential and then loosely by DFT, which in a few left the potential's cell as it was.", "In our tests the cohesive energies of 22 transition metals missed by 0.4 eV per atom on average, and a compound carries its elements' errors in proportion.", "The states at the Fermi level are averaged over about 0.1 eV.", "A label such as Y1 counts that element's sites, in the structure's order.", "The formation energy is relative to hcp Y (ferromagnetic in r²SCAN, unlike the real metal; the moments lower that metal by about 40 meV per Y atom), α-Ga and diamond Ge.", "Our list of phases has no other structure of this formula, so none was compared."], "structure": {"cell": {"a": 10.711, "b": 4.233, "c": 7.455, "beta": 113.6}, "sites": [["Y", "2a", 0, 0, 0], ["Y", "4i", 0.1764, 0, 0.6301], ["Ga", "4i", 0.3071, 0, 0.0725], ["Ge", "4i", 0.4623, 0, 0.6611]], "relaxed_in": "r²SCAN", "before_relaxation": {"source": "a calculated one from the Alexandria database", "space_group": "C2/m", "cell": {"a": 10.74, "b": 4.262, "c": 7.425, "beta": 112.82}, "sites": [["Y", "2a", 0, 0, 0], ["Y", "4i", 0.1753, 0, 0.6293], ["Ga", "4i", 0.3089, 0, 0.0712], ["Ge", "4i", 0.4604, 0, 0.6604]]}}, "values": {"formation_energy_eV_per_atom": -0.839, "energy_above_hull_meV_per_atom": 51, "cohesive_energy_eV_per_atom": 4.52, "band_gap_eV": 0.0, "states_at_fermi_level_per_eV_per_atom": 0.5, "unenhanced_sommerfeld_coefficient_mJ_per_K2_per_mol_of_atoms": 1.17, "density_g_per_cm3": 5.91, "volume_Å3_per_atom": 22.13, "magnetic_order": "none", "dimensions_of_bonding": 3, "is_polar": false, "nearest_neighbours_Å": {"Ga–Ga": 2.47, "Ga–Ge": 2.47, "Y–Ge": 2.97, "Y–Ga": 3.02}, "neighbours": {"Y1": "6 Ga (2 at 3.11 and 4 at 3.15 Å) and 4 Ge at 3.20 Å", "Y2": "5 Ge (2 at 2.97, 1 at 2.98 and 2 at 3.20 Å), 3 Ga at 3.02 Å and 3 Y (1 at 3.49 and 2 at 3.63 Å)", "Ga": "2 Ga at 2.47 Å, 1 Ge at 2.47 Å and 6 Y (3 at 3.02, 1 at 3.11 and 2 at 3.15 Å)", "Ge": "1 Ga at 2.47 Å, 1 Ge at 2.82 Å and 7 Y (2 at 2.97, 1 at 2.98 and 4 at 3.20 Å)"}, "lowest_mixture_of_other_formulas": [{"formula": "YGe", "space_group": "Cmcm", "share_of_atoms": 0.571, "formation_energy_eV_per_atom": -0.977, "structure_is_from": "the Materials Project"}, {"formula": "YGa2", "space_group": "P6/mmm", "share_of_atoms": 0.429, "formation_energy_eV_per_atom": -0.773, "structure_is_from": "the Materials Project"}], "energy_above_that_mixture_meV_per_atom": 51}, "notes_on_the_results": {"notes": ["No lower state came from starting with parallel or opposed spins."]}, "run_times": {"relaxation_and_ground_state": ["The learned potential PET-MAD, first guess at the structure, which DFT may not use (7 atoms): 12 s on 4 vCPUs (AMD EPYC).", "r²SCAN single point, 8 runs (7 atoms): from 12 s (240 k-points, light settings) to 35 s (240 k-points, spin-polarised, light settings) on 4 vCPUs (Intel Xeon), summing to 3.1 min.", "r²SCAN single point, 5 runs: from 8 s (7 atoms, 576 k-points) to 17 s (14 atoms, 120 k-points, spin-polarised, light settings) on 16 vCPUs, summing to 68 s.", "r²SCAN relaxation, 2 runs (7 atoms): 8 s (240 k-points, 7 steps) and 11 s (576 k-points, 5 steps) on 16 vCPUs (AMD EPYC).", "r²SCAN single point with band energies (7 atoms, 288 k-points, bands at 424 k-points): 16 s on 16 vCPUs (Intel Xeon).", "Together these used 41 vCPU-minutes."]}}